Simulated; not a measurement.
{"formula": "Ti2CrGe6", "space_group": "C222", "property": "relaxed structure and formation energy", "method": {"name": "r²SCAN", "program": "dft", "known_error": "On magnetic metals in our tests, it missed measured formation enthalpies by 0.08 eV per atom and volumes by 2% on average. Its competing phases and elements may have used any of our builds. Put on one zero, their energies agreed within 0.13 meV per atom in nine of ten, but about one magnetic run in fifty ended in another state."}, "notes": ["A learned potential took the relaxation's first steps, and DFT finished it. No distortion of lower symmetry was looked for, except any that an order of spins or orbitals brings, so the crystal may be unstable against one.", "The hull is built from a list of measured and predicted phases of these elements, in the same method. Most of those were relaxed by a learned potential and then loosely by DFT, which in a few left the potential's cell as it was.", "In our tests the cohesive energies of 22 transition metals missed by 0.4 eV per atom on average, and a compound carries its elements' errors in proportion.", "The states at the Fermi level are averaged over about 0.1 eV.", "A label such as Ge1 counts that element's sites, in the structure's order.", "The formation energy is relative to ω-Ti (lower in r²SCAN than its usual form), antiferromagnetic bcc Cr and diamond Ge.", "Our list of phases has no other structure of this formula, so none was compared.", "r²SCAN puts the magnetic metals Cr, Fe and Co too low in energy beside many of their compounds, so one that has been made can seem unstable, most of all where that element is among its competing phases. In our tests, the formation energies of CoSb, Co₂P, Zr₂Co, HfCo₂, FeGe, FeSi and Cr₃Si lay about 0.1 to 0.2 eV per atom above measured ones, but those of Pt's alloys with Cr or Fe (CrPt₃, FePt, FePt₃ and Fe₃Pt) lay about as far below.", "r²SCAN can give a metal moments that are too large, or that the real one lacks, and can choose the wrong order."], "structure": {"cell": {"a": 4.876, "b": 8.531, "c": 6.717}, "sites": [["Ti", "4k", 0.25, 0.25, 0.6657], ["Cr", "2a", 0, 0, 0], ["Ge", "4g", 0, 0.3293, 0], ["Ge", "8l", 0.2475, 0.418, 0.3307]], "relaxed_in": "r²SCAN", "before_relaxation": {"source": "a calculated one from the Alexandria database", "space_group": "C222", "cell": {"a": 4.873, "b": 8.487, "c": 6.711}, "sites": [["Ti", "4k", 0.25, 0.25, 0.6636], ["Cr", "2a", 0, 0, 0], ["Ge", "4g", 0, 0.3293, 0], ["Ge", "8l", 0.2481, 0.4194, 0.3273]]}}, "values": {"formation_energy_eV_per_atom": -0.196, "energy_above_hull_meV_per_atom": 106, "cohesive_energy_eV_per_atom": 4.21, "band_gap_eV": 0.0, "states_at_fermi_level_per_eV_per_atom": 0.31, "unenhanced_sommerfeld_coefficient_mJ_per_K2_per_mol_of_atoms": 0.73, "density_g_per_cm3": 6.94, "volume_Å3_per_atom": 15.52, "magnetic_order": "antiferromagnetic", "kind_of_order_is_decided_in_this_method": true, "net_moment_μB_per_formula_unit": 0.0, "dimensions_of_bonding": 3, "is_polar": false, "nearest_neighbours_Å": {"Cr–Ge": 2.63, "Ge–Ge": 2.64, "Ti–Ge": 2.64}, "neighbours": {"Ti": "10 Ge at 2.64 to 2.84 Å and 2 Ti at 3.30 Å", "Cr": "10 Ge (4 at 2.63, 2 at 2.81 and 4 at 2.84 Å)", "Ge1": "5 Ge (2 at 2.64, 2 at 2.79 and 1 at 2.91 Å), 2 Ti at 2.64 Å and 3 Cr (1 at 2.81 and 2 at 2.84 Å)", "Ge2": "1 Cr at 2.63 Å, 5 Ge at 2.64 to 2.87 Å and 4 Ti at 2.67 to 2.84 Å"}, "shortest_distances_of_other_pairs_Å": {"Ti–Cr": 3.33}, "lowest_mixture_of_other_formulas": [{"formula": "Ti4Cr2Ge5", "space_group": "Ibam", "share_of_atoms": 0.611, "formation_energy_eV_per_atom": -0.494, "structure_is_from": "the Materials Project"}, {"formula": "Ge", "share_of_atoms": 0.389}], "energy_above_that_mixture_meV_per_atom": 106}, "run_times": {"relaxation_and_ground_state": ["The learned potential PET-OMat, first guess at the structure, which DFT may not use (9 atoms): 8 s on 4 vCPUs (AMD EPYC).", "r²SCAN single point, 4 runs (9 atoms): from 18 s (72 k-points, spin-polarised) to 46 s (320 k-points, spin-polarised, light settings) on 4 vCPUs (Intel Xeon), summing to 2.1 min.", "r²SCAN single point, 7 runs (spin-polarised): from 16 s (18 atoms, 192 k-points, light settings) to 35 s (18 atoms, 320 k-points) on 16 vCPUs (AMD EPYC), summing to 2.7 min.", "r²SCAN relaxation, 4 runs (spin-polarised): from 23 s (9 atoms, 320 k-points, 5 steps) to 53 s (18 atoms, 320 k-points, 4 steps) on 16 vCPUs, summing to 2.5 min.", "r²SCAN single point with band energies (18 atoms, 320 k-points, bands at 170 k-points, spin-polarised): 87 s on 16 vCPUs (AMD EPYC).", "Together these used 1.9 vCPU-hours."]}}